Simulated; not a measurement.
{"formula": "SrPdPtIn", "space_group": "R3m", "property": "plasma frequency and Fermi velocity", "method": {"name": "r²SCAN", "program": "The DFT code and BoltzTraP2 26.3.1", "known_error": "In our tests on 28 metals, its plasma frequencies missed the measured ones by 13% in the median and were mostly too high, most of all in the magnets Fe and FeSn, at 1.7 and 2.6 times the measured."}, "notes": ["BoltzTraP2 interpolated the bands from 1633 irreducible k-points. The sums over the Fermi surface are at 300 K, without spin–orbit coupling. The plasma frequency is Drude's, unscreened. All electrons are taken to have one mean free path λ, which isn't calculated. Correlations that make electrons heavier are left out."], "structure": {"cell": {"a": 4.622, "c": 15.538}, "sites": [["Sr", "3a", 0, 0, 0], ["Pd", "3a", 0, 0, 0.1974], ["Pt", "3a", 0, 0, 0.8004], ["In", "3a", 0, 0, 0.4959]], "relaxed_in": "r²SCAN", "starting_structure": "a calculated one from the Alexandria database"}, "values": {"plasma_frequency_eV": 5.25, "rms_fermi_velocity_1e5_m_per_s": 7.61, "resistivity_times_mean_free_path_1e-16_ohm_m2": 14.4, "lowest_plasma_frequency_eV": 3.07, "highest_plasma_frequency_eV": 6.05, "resistivity_times_mean_free_path_along_best_axis_1e-16_ohm_m2": 11.4, "resistivity_times_mean_free_path_along_worst_axis_1e-16_ohm_m2": 30.8}, "ground_state": {"method": "r²SCAN", "program": "dft", "energy_above_hull_meV_per_atom": 62, "magnetic_order": "none"}, "notes_on_the_results": {"notes": ["The plasma frequency is 6.05 eV in the ab plane and 3.07 along c, with a root mean square of 5.25. On their own k-mesh, these sums have 0.44 states per eV and atom at the Fermi level.", "The resistivity times λ is 11.4 × 10⁻¹⁶ Ω m² in the ab plane and 30.8 along c, with a harmonic mean of 14.4."]}, "run_times": {"this_property": ["r²SCAN single point with band energies, 5 runs (4 atoms, 675 k-points): from 13 s (bands at 80 k-points) to 23 s (bands at 320 k-points) on 4 vCPUs (AMD EPYC), summing to 99 s.", "r²SCAN single point with band energies, 2 runs (4 atoms, 675 k-points): 11 s (bands at 550 k-points) and 16 s (bands at 1,633 k-points) on 16 vCPUs (AMD EPYC).", "BoltzTraP2, band interpolation and Boltzmann transport, 4 runs (4 atoms, 3 bands): from 10 s (80 irreducible k-points) to 19 s (1,633 irreducible k-points) on 4 vCPUs (AMD EPYC), summing to 49 s.", "Together these used 17 vCPU-minutes."]}}